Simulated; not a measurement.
{"formula": "C8H6ClNO2", "space_group": "P2_12_12_1", "property": "relaxed structure and formation energy", "method": {"name": "r²SCAN+rVV10", "program": "dft", "known_error": "On molecular and organic crystals with hydrogen in our tests, none with a Hubbard U, it put 14 formation energies 0.1 eV per atom below their measured enthalpies, and made volumes 5% too small, on average. Its competing phases and elements may have used any of our builds. Put on one zero, their energies agreed within 0.13 meV per atom in nine of ten, but about one magnetic run in fifty ended in another state."}, "notes": ["The hull is built from a list of measured and predicted phases of these elements, in the same method. Most of those were relaxed by a learned potential and then loosely by DFT, which in a few left the potential's cell as it was.", "The formation energy leaves out zero-point energy, which matters with so much hydrogen, and in our tests those of compounds rich in N–H bonds lay 0.06 to 0.19 eV per atom below their measured enthalpies.", "The cohesive energy is relative to free atoms, and not to free molecules.", "An organic compound can lie far above the hull and still keep, since its bonds change only over high barriers.", "The groups are judged by their atoms' distances, and leave out bonds to metals.", "A label such as C1 counts that element's sites, in the structure's order.", "The formation energy is relative to graphite, H₂ molecules, O₂ molecules, N₂ molecules and Cl₂ molecules.", "Our list of phases has no other structure of this formula, so none was compared.", "In a crystal of molecules, the gap in r²SCAN+rVV10 was typically 35 to 45% narrower than by G₀W₀ in our tests."], "values": {"formation_energy_eV_per_atom": -0.249, "energy_above_hull_meV_per_atom": 279, "cohesive_energy_eV_per_atom": 5.11, "band_gap_eV": 3.42, "gap_is_direct": true, "least_direct_gap_eV": 3.42, "density_g_per_cm3": 1.71, "volume_Å3_per_atom": 9.9, "magnetic_order": "none", "covalent_groups_of_non_metals_per_formula_unit": {"C8H6ClNO2": 1}, "dimensions_of_bonding": 0, "is_polar": false, "nearest_neighbours_Å": {"H–N": 1.03, "C–H": 1.08, "C–O": 1.24, "C–C": 1.39, "C–Cl": 1.74}, "neighbours": {"C1": "1 O at 1.36 Å and 2 C at 1.39 and 1.40 Å", "C2, C5 and C7": "1 H at 1.08 Å and 2 C at 1.39 Å (C–C–C 119 to 120°)", "C3": "2 C at 1.39 and 1.40 Å and 1 N at 1.40 Å", "C4": "1 O at 1.24 Å, 1 N at 1.34 Å (O–C–N 123°) and 1 C at 1.51 Å", "C6": "2 H at 1.09 and 1.10 Å (109° apart), 1 O at 1.43 Å and 1 C at 1.51 Å (O–C–C 114°)", "C8": "2 C at 1.39 Å (122° apart) and 1 Cl at 1.74 Å", "H1, H2, H3, H5 and H6": "1 C at 1.08 to 1.10 Å", "H4": "1 N at 1.03 Å, facing 1 O at 1.80 Å (N–H···O 166°)", "O1": "1 C at 1.24 Å", "O2": "2 C at 1.36 and 1.43 Å (115° apart)", "N": "1 H at 1.03 Å and 2 C at 1.34 and 1.40 Å (C–N–C 122°)", "Cl": "1 C at 1.74 Å"}, "lowest_mixture_of_other_formulas": [{"formula": "C", "share_of_atoms": 0.417}, {"formula": "NH4Cl", "space_group": "P-43m", "share_of_atoms": 0.333, "formation_energy_eV_per_atom": -0.706, "structure_is_from": "the Materials Project"}, {"formula": "H2O", "space_group": "R-3", "share_of_atoms": 0.167, "formation_energy_eV_per_atom": -1.067, "structure_is_from": "the Materials Project"}, {"formula": "CO2", "space_group": "Pa-3", "share_of_atoms": 0.083, "formation_energy_eV_per_atom": -1.384, "structure_is_from": "the Materials Project"}], "energy_above_that_mixture_meV_per_atom": 279}, "structure": {"cell": {"a": 4.426, "b": 7.693, "c": 20.942}, "sites": [["C", "4a", 0.0365, 0.1943, 0.1083], ["C", "4a", 0.0738, 0.8892, 0.1349], ["C", "4a", 0.0519, 0.5523, 0.3545], ["C", "4a", 0.1352, 0.2647, 0.7896], ["C", "4a", 0.1273, 0.9901, 0.5486], ["C", "4a", 0.2039, 0.8863, 0.3207], ["C", "4a", 0.2489, 0.173, 0.0603], ["C", "4a", 0.2157, 0.1294, 0.5863], ["H", "4a", -0.0019, 0.2789, 0.3368], ["H", "4a", -0.0352, 0.0095, 0.5107], ["H", "4a", 0.0119, 0.9219, 0.2901], ["H", "4a", 0.1312, 0.5315, 0.7869], ["H", "4a", 0.1436, 0.0031, 0.8237], ["H", "4a", 0.1838, 0.7156, 0.532], ["O", "4a", 0.0581, 0.7418, 0.7522], ["O", "4a", 0.1012, 0.8514, 0.384], ["N", "4a", 0.2241, 0.4233, 0.8083], ["Cl", "4a", 0.0574, 0.3321, 0.5721]], "relaxed_in": "r²SCAN+rVV10", "before_relaxation": {"source": "a measured one from the Crystallography Open Database", "space_group": "P2_12_12_1", "cell": {"a": 4.536, "b": 7.7, "c": 21.281}, "sites": [["C", "4a", 0.013, 0.1859, 0.1084], ["C", "4a", 0.0504, 0.8866, 0.1346], ["C", "4a", 0.0683, 0.5467, 0.3552], ["C", "4a", 0.136, 0.2698, 0.7903], ["C", "4a", 0.1661, 0.9955, 0.5501], ["C", "4a", 0.2111, 0.8777, 0.3214], ["C", "4a", 0.2161, 0.1642, 0.0612], ["C", "4a", 0.2466, 0.1325, 0.587], ["H", "4a", 0.0043, 0.2924, 0.3406], ["H", "4a", 0.0317, 0.0111, 0.5176], ["H", "4a", 0.0404, 0.9094, 0.2965], ["H", "4a", 0.1349, 0.5158, 0.7918], ["H", "4a", 0.157, 0.0232, 0.8222], ["H", "4a", 0.2267, 0.7414, 0.5369], ["O", "4a", 0.0486, 0.7448, 0.7511], ["O", "4a", 0.1177, 0.8424, 0.3835], ["N", "4a", 0.217, 0.4268, 0.8088], ["Cl", "4a", 0.0951, 0.3337, 0.5733]]}}, "measured": ["Measured at an unlisted temperature: a = 4.536 Å, b = 7.700 Å and c = 21.281 Å (Zhuang and Xie, Acta Crystallographica E, 2008; COD 2220385). The relaxed volume is 4.1% smaller. In the measured cell, the relaxed fractional coordinates put every atom but H within 0.19 Å of its measured place, and every H within 0.34 Å. A measured place of H is often rough, above all where it was found with X-rays, which hardly see H and put it too near the atom that it is bonded to."], "notes_on_the_results": {"notes": ["DFT reaches this structure both by itself and after a learned potential has taken the relaxation's first steps. No distortion of lower symmetry was looked for, except any that an order of spins or orbitals brings, so the crystal may be unstable against one.", "The strongest bonds, judged by their lengths, form separate C₈H₆O₂NCl groups, and the shortest contact between those is H–O at 1.80 Å. Between atoms other than H it is O–N at 2.81 Å.", "No moments survive from a start with parallel spins.", "The band gap is direct, at a point near k = (0.48, 0.37, 0.17). The valence bands are as high at the zone-boundary point k = (0.5, 0, 0.5), to within 0.01 eV. The conduction bands are as low at the zone-boundary point k = (0.5, 0.5, 0), to within 0.01 eV. Here k is in the reciprocal axes of the conventional cell."]}, "run_times": {"relaxation_and_ground_state": ["The learned potential PET-MAD, first guess at the structure, which DFT may not use (72 atoms): 45 s on 4 vCPUs (AMD EPYC).", "r²SCAN+rVV10 single point, 2 runs (72 atoms, 18 k-points, spin-polarised): 40 to 65 s each on 16 vCPUs (Intel Xeon).", "r²SCAN+rVV10 relaxation, 3 runs (72 atoms): from 19 s (15 k-points, 10 steps) to 2.0 min (18 k-points, 15 steps) on 16 vCPUs, summing to 3.0 min.", "r²SCAN+rVV10 single point with band energies, 2 runs (72 atoms, 18 k-points): 38 s (bands at 26 k-points) and 61 s (bands at 59 k-points) on 16 vCPUs (Intel Xeon).", "Together these used 1.8 vCPU-hours."]}}